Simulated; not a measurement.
{"formula": "CaYAgSe3", "space_group": "P2_1/m", "property": "orbital make-up of the electronic states", "method": {"name": "r²SCAN+rVV10, with Löwdin's projections of the states", "program": "our DFT code", "known_error": "In our tests on 61 crystals, our DFT code and VASP agreed within 0.05 eV on a centre and 1 point on a share nine times in ten, but another choice of orbitals often changes a share by 10 to 60% of itself, and typically moves a centre by 0.1 eV, or by 0.3 for an early metal's d and 0.7 for a metal's p."}, "notes": ["Our DFT code projects the states on free atoms' orbitals, made orthogonal by Löwdin's method, and our own script averages over energy, so counts and shares are approximate.", "A shell's centre is the mean energy of the middle 80% of its filled states, over all its element's atoms, and its marks are the means around their 10% and 90% points. Its count includes its share of the bonds, so a formally empty shell has one too.", "Energies are from the valence-band top, and states are counted down to −12 eV, or −17 for Y 4d and Se 4p. A shell may have gaps between its marks, so its centre is a mean and needn't be a level. Weight in a distant band can pull a mark far out, and the centre too.", "The shares of the highest filled and the lowest empty state are means over any states that are degenerate with them. Those within 0.3 eV can differ, since a flatter band nearby can outweigh that state.", "The rest of the states lies in shells that aren't named, such as most elements' outer s, or in no orbital, as between the atoms. Most metals' empty p shells aren't projected on, so their neighbours' counts and shares take in part of that weight.", "The empty d shell of Ca is projected on for the shares, and not for the counts.", "The d shells of Ca and Y are wide enough to take in part of the neighbours' states, so their weight in the filled states can be too high.", "These states are calculated without spin–orbit coupling, which would split Se 4p.", "The remaining notes are on the crystal's structure and ground state.", "r²SCAN+rVV10 puts Cu's and Ag's filled d levels too high, so such a compound's gap is typically 0.6 to 1.1 eV too narrow, and can close."], "structure": {"cell": {"a": 8.115, "b": 4.059, "c": 9.175, "beta": 103.33}, "sites": [["Ag", "2e", 0.0929, 0.25, 0.0829], ["Ca", "2e", 0.1997, 0.25, 0.7479], ["Y", "2e", 0.6772, 0.25, 0.6696], ["Se", "2e", 0.0844, 0.25, 0.3666], ["Se", "2e", 0.5744, 0.25, 0.3464], ["Se", "2e", 0.7276, 0.25, 0.9904]], "relaxed_in": "r²SCAN+rVV10", "starting_structure": "a calculated one from the Alexandria database"}, "values": {"filled_shells": {"Ag 4d": {"electrons_per_atom": 9.8, "centre_eV": -4.22, "lower_mark_eV": -5.1, "upper_mark_eV": -2.2}, "Y 4d": {"electrons_per_atom": 1.9, "centre_eV": null, "lower_mark_eV": null, "upper_mark_eV": -1.4}, "Se 4p": {"electrons_per_atom": 4.9, "centre_eV": -2.49, "lower_mark_eV": -4.4, "upper_mark_eV": -0.9}}, "shares_within_0.3_eV_of_the_valence_band_top_percent": {"Se 4p": 73, "Ag 4d": 18, "Ca 3d": 4, "Y 4d": 3, "the rest": 2}, "shares_within_0.3_eV_of_the_conduction_band_bottom_percent": {"Y 4d": 59, "Ca 3d": 23, "Se 4p": 8, "Ag 4d": 1, "the rest": 9}, "shares_of_the_highest_filled_state_percent": {"Se 4p": 76, "Ag 4d": 18, "Ca 3d": 4, "Y 4d": 2, "the rest": 1}, "shares_of_the_lowest_empty_state_percent": {"Y 4d": 58, "Ca 3d": 25, "Se 4p": 6, "Ag 4d": 1, "the rest": 10}}, "ground_state": {"method": "r²SCAN+rVV10", "program": "our DFT code", "energy_above_hull_meV_per_atom": 36, "magnetic_order": "none"}, "notes_on_the_results": {"notes": ["Part of Y 4d lies far down, among the s bands, which pull its lower mark down to −11.2 eV, and can pull its centre too, which comes out at −3.47 eV, so neither is given as a value."]}, "run_times": {"this_property": ["Our DFT code, r²SCAN+rVV10 single point with density of states, 2 runs (12 atoms, 72 k-points, 686-point k-mesh for the density of states): 35 to 37 s each on 16 vCPUs (AMD EPYC).", "Of these, the runs added for the analysis of the shells (methods run: r²SCAN+rVV10) used 9.3 vCPU-minutes.", "Of these, the runs added for the analysis of the band edges (methods run: r²SCAN+rVV10) used 9.9 vCPU-minutes.", "A calculation may also rest on runs that weren't added for it."]}}